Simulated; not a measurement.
{"step": "CH3C(O)2CC(C)O* → CH3C(O)O* + CC(C)O*", "face": "Mo(110)", "about": "Part of a network of reactions for the thermal atomic layer deposition of Mo on itself. The slab was cut from the crystal at rev-vdW-DF2's lattice (a = 3.149 Å), and is 6.7 Å thick, with its lowest 50% of atoms held. In rev-vdW-DF2's tests of this slab with Cl, CO and an adatom, a finer k-mesh than the energies' moved an energy of adsorption by up to 0.03 eV (1.5%), a wider cell (where the site was the same) by 0.02 eV (0.8%), and more held layers by 0.02 eV (0.9%), where the percentages are of those energies' mean size. ", "method": "Plane-wave PAW DFT in our DFT code. rev-vdW-DF2 made the structures and vibrations, from starts that learned potentials proposed, and r²SCAN+rVV10, optB88-vdW and RPBE are single points on those structures. optB88-vdW is close kin to rev-vdW-DF2, so their agreement shows little, and RPBE has no dispersion, so it binds large fragments too weakly. A star marks what is adsorbed. Each fragment is alone in its cell on a clean face, where a film that grows is crowded and rough. Energies are electronic, with no zero-point energy unless they say so. The slab is Mo64, with its lowest 32 atoms held, in a cell of 1.12 nm² by 25 Å, with a dipole correction. Its k-mesh is 2×2 shifted for structures and 3×3 for energies, which are extrapolated from a Gaussian smearing of 0.2 eV. Each energy had a search for lower electronic states. rev-vdW-DF2's also tested for a magnet, and the other methods have spin only where it found one. Wavenumbers are with the slab held still, so by the reduced mass the stretch of a bond to one of its atoms is too low, by up to about half where that atom is much the lighter. Reactants and products are each at their lowest found, and apart, from runs that aren't among those timed here. Atoms count as bonded within 1.22 times the sum of their covalent radii plus 0.1 Å, and hollows of different stacking aren't told apart.", "search": "The learned potential PET-MAD began 18 scans and 40 guesses with the bonds half made, and refined the lowest, which it also tried at 24 other places. Another learned potential climbed from 32 copies of the lowest tops. DFT tried 2 of the lowest paths, and a lower one may exist. Moves between sites and conformers are taken to be faster than the step. One calculator jumped between all these structures, which is the likely cause of any warning on its trajectory's energy.", "known_errors": ["Against 15 barriers of small molecules on Ru, Rh, Ir and NiAl, derived from measurements (three are those of functionals that match molecular beams, one of them RPBE), the mean absolute error was 0.41 eV (46% of the mean size) in rev-vdW-DF2, 0.50 (55%) in r²SCAN+rVV10, 0.35 (39%) in optB88-vdW and 0.16 (18%) in RPBE. On average rev-vdW-DF2 put the 7 from the gas 0.56 eV (77%) too low, the 5 splittings on the surface 0.29 eV (31%) too low and the 3 recombinations 0.28 eV (22%) too high. In rev-vdW-DF2, 29 differences between them of over 0.2 eV (0.87 on average) were 58% off, and 86% had the right sign. So rev-vdW-DF2 missed our pass mark (0.2 eV and 25%, with differences under 50% off and 85% right in sign). RPBE met it. Trends between faces are barely tested. No measured case had a halogen, a precursor or a large ligand, or was on Mo or a silicide.", "A random 162 steps were searched again on PET-MAD alone, about three times as hard and from another seed. In rev-vdW-DF2 its top was over 0.1 eV lower (about 14% of a typical barrier) in 24, and that much higher in 11. Only 10 of the lower ones were converged saddles that lead to the products, and those were at most 0.5 eV lower.", "As a test of the program alone, VASP made r²SCAN+rVV10 single points on the same structures for 1099 steps of smaller fragments without spin. Its barriers differed from our DFT code's by a mean 0.004 eV (0.6% of their mean size), and by at most 0.03."], "outcome": "The top is a saddle that was converged on DFT's forces, with a negative curvature along its mode. DFT relaxations from its two sides gave the structures before and after it. Those could stop at 0.05 eV/Å, so either may be a shelf and no true minimum.", "top_above_the_reactants_eV": {"rev-vdW-DF2": 0.61, "r²SCAN+rVV10": 0.57, "optB88-vdW": 0.61, "RPBE": 0.56, "range": "0.05 eV, 9% of their mean size (0.04 eV without RPBE)"}, "reaction_energy_eV": {"rev-vdW-DF2": -0.05, "r²SCAN+rVV10": -0.13, "optB88-vdW": -0.03, "RPBE": -0.05, "range": "0.10 eV, of values near zero (0.10 eV without RPBE)", "signs": "too near zero to tell"}, "rates": {"about": "By transition-state theory, at kT/h over the highest in free energy of the top and the two sides, with no tunnelling, diffusion or count of equivalent paths. Where two fragments meet, a constant is per site, and is to be multiplied by both coverages. The adsorbate's atoms vibrate harmonically on a rigid slab, with imaginary modes and those under 50 cm⁻¹ raised to that, which understates the entropy of what is loosely bound.", "°C": [200, 300, 400], "forward": {"rev-vdW-DF2_zero_point_change_to_the_top_eV": -0.05, "rev-vdW-DF2_prefactor_over_the_top_at_300_°C_per_s": "1.6e+13", "log10_rate_constant_per_s": {"rev-vdW-DF2": [7.2, 8.3, 9.1], "r²SCAN+rVV10": [7.5, 8.6, 9.3], "optB88-vdW": [7.2, 8.3, 9.0], "RPBE": [7.7, 8.7, 9.4], "range": [0.5, 0.4, 0.4], "range_without_RPBE": [0.3, 0.3, 0.3]}}, "backward": {"rev-vdW-DF2_zero_point_change_to_the_top_eV": 0.0, "rev-vdW-DF2_prefactor_over_the_top_at_300_°C_per_s": "4.8e+12", "log10_rate_constant_per_s": {"rev-vdW-DF2": [5.7, 6.9, 7.8], "r²SCAN+rVV10": [5.1, 6.5, 7.4], "optB88-vdW": [5.8, 7.0, 7.8], "RPBE": [6.2, 7.3, 8.1], "range": [1.1, 0.8, 0.7], "range_without_RPBE": [0.7, 0.5, 0.4]}}}, "in_rev-vdW-DF2": {"apart": {"CH3C(O)2CC(C)O*": "C to 3 Mo; C to 2 Mo (×2); O to 2 Mo (×2); O to 1 Mo", "CH3C(O)O*": "C to 2 Mo; O to 2 Mo (×2)", "CC(C)O*": "C to 3 Mo (×3); O to 2 Mo"}, "along_the_path": {"before": {"eV_against_the_top_on_the_structures_mesh": -0.63, "parting_C4–C5_Å": 1.53, "bonded": "C to 3 Mo; C to 2 Mo (×2); O to 2 Mo (×2); O to 1 Mo"}, "top": {"eV_against_the_top_on_the_structures_mesh": 0.0, "parting_C4–C5_Å": 2.08, "bonded": "C to 3 Mo (×3); O to 2 Mo (×2); O to 1 Mo"}, "after": {"eV_against_the_top_on_the_structures_mesh": -0.49, "parting_C4–C5_Å": 3.07, "bonded": "C to 3 Mo (×3); O to 2 Mo (×2); O to 1 Mo"}}, "at_the_top": {"bonds_to_the_slab_Å": {"C1–Mo(s)": [2.07, 2.19, 2.28], "C2–Mo(s)": [2.33, 2.47, 2.64], "O3–Mo(s)": [2.12, 2.22], "C4–Mo(s)": [2.12, 2.12, 2.4], "O10–Mo(s)": [2.14, 2.17], "O11–Mo(s)": [2.06]}, "own_bonds_Å": {"C1–C2": 1.44, "C2–O3": 1.41, "C2–C4": 1.45, "C5–C6": 1.5, "C5–O10": 1.39, "C5–O11": 1.3}, "bader_charge_e": -3.03, "bader_charges_e": {"C1": -0.79, "C2": 0.37, "O3": -1.03, "C4": -0.73, "C5": 1.25, "C6": 0.05, "O10": -1.11, "O11": -1.14}, "work_function_eV": {"clean": 4.84, "with_it": 4.59}, "d_band_centre_of_the_bonded_atoms_when_clean_eV": -0.21, "largest_move_of_a_slab_atom_Å": 0.22, "wavenumbers_cm-1": "396i 119 139 173 214 229 249 295 309 361 380 443 472 503 543 559 585 618 649 790 866 953 991 1047 1120 1150 1285 1349 1418 1422 2940 3028 3067", "structure_Å": "C1 0.00 0.00 1.41; C2 0.05 -1.39 1.78; O3 -1.20 -2.05 1.78; C4 1.16 -2.27 1.50; C5 3.02 -2.33 2.42; C6 2.64 -2.58 3.85; H7 3.57 -2.72 4.43; H8 2.10 -1.71 4.25; H9 2.02 -3.48 3.94; O10 3.49 -3.45 1.75; O11 3.60 -1.21 2.11; Mo(s) -1.67 -0.85 0.09; Mo(s) 1.32 -0.88 -0.10; Mo(s) 0.31 1.62 0.15; Mo(s) -0.48 -3.43 0.20; Mo(s) 2.12 -3.56 0.11; Mo(s) 4.86 -3.50 0.07; Mo(s) 3.98 -0.78 0.13"}}, "run_times": ["a search for a fragment's poses with the learned potential PET-MAD (75 atoms): 599 s on 16 vCPUs (AMD EPYC).", "a search for a step's saddles with the learned potential PET-MAD (75 atoms): 316 s on 16 vCPUs (AMD EPYC).", "rev-vdW-DF2 search for a saddle and its ends in our DFT code, with the learned potential PET-MAD choosing the steps (75 atoms): 620 s on 16 vCPUs (AMD EPYC).", "rev-vdW-DF2 relaxation of a slab in our DFT code (64 atoms): 29 s on 16 vCPUs (AMD EPYC).", "rev-vdW-DF2 single point on a slab in our DFT code, with a search for lower electronic states, 3 runs (64 to 75 atoms): 20 to 334 s each on 16 vCPUs (AMD EPYC).", "r²SCAN+rVV10 single point on a slab in our DFT code, with a search for lower electronic states, 2 runs (64 to 75 atoms): 166 to 219 s each on 16 vCPUs (AMD EPYC).", "optB88-vdW single point on a slab in our DFT code, with a search for lower electronic states, 2 runs (64 to 75 atoms): 41 to 80 s each on 16 vCPUs (AMD EPYC).", "RPBE single point on a slab in our DFT code, with a search for lower electronic states, 2 runs (64 to 75 atoms): 45 to 60 s each on 16 vCPUs (AMD EPYC).", "searches for saddles and their ends with a learned potential, and not DFT (75 atoms): 21 s on one shared H100.", "rev-vdW-DF2 force constants of an adsorbate by finite differences in our DFT code, 2 runs (75 atoms): 497 to 695 s each on 16 vCPUs (AMD EPYC)."]}